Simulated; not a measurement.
{"formula": "Ca3Ni7In2", "space_group": "R-3m", "property": "electric field gradients and quadrupole couplings", "method": {"name": "r²SCAN", "program": "our DFT code", "known_error": "In our tests on 74 crystals, 83 quadrupole couplings of various elements lay typically 10% from the measured ones, and within 25% four times in five, though small ones can be far off."}, "notes": ["The gradients are for atoms at rest. Vzz is the tensor's principal value of largest size. A coupling is the size of eQVzz/h, for the isotope's tabulated quadrupole moment Q (Stone, IAEA, INDC(NDS)-0833, 2021). A site's number counts its element's sites in the structure's order.", "Spin–orbit coupling is left out, which can move the gradients at and beside In. In our tests it moved some heavy elements' by next to nothing, and Bi's in Bi₂Se₃ by over half."], "caution": "Some of these results are doubtful; see the notes after them.", "structure": {"cell": {"a": 5.294, "c": 24.213}, "sites": [["Ca", "3a", 0, 0, 0], ["Ca", "6c", 0, 0, 0.1406], ["Ni", "3b", 0, 0, 0.5], ["Ni", "18h", 0.1604, 0.8396, 0.4202], ["In", "6c", 0, 0, 0.3308]], "relaxed_in": "r²SCAN", "starting_structure": "a calculated one from the Alexandria database"}, "values": {"sites": {"Ca1": {"Vzz_1e21_V_per_m2": 1.47, "asymmetry": 0.0, "isotope": "43Ca", "quadrupole_coupling_size_MHz": 1.45, "highest_NQR_line_MHz": 0.31}, "Ca2": {"Vzz_1e21_V_per_m2": 0.27, "asymmetry": 0.0, "isotope": "43Ca", "quadrupole_coupling_size_MHz": 0.27, "highest_NQR_line_MHz": 0.058}, "Ni1": {"Vzz_1e21_V_per_m2": -1.35, "asymmetry": 0.0, "isotope": "61Ni", "quadrupole_coupling_size_MHz": 5.29, "highest_NQR_line_MHz": 2.64}, "Ni2": {"Vzz_1e21_V_per_m2": -2.47, "asymmetry": 0.48, "isotope": "61Ni", "quadrupole_coupling_size_MHz": 9.69, "highest_NQR_line_MHz": 5.03}, "In": {"Vzz_1e21_V_per_m2": -13.0, "asymmetry": 0.0, "Vzz_axis": "along c", "isotope": "115In", "quadrupole_coupling_size_MHz": 242, "highest_NQR_line_MHz": 40.3}}}, "ground_state": {"method": "r²SCAN", "program": "our DFT code", "energy_above_hull_meV_per_atom": 98, "magnetic_order": "none"}, "notes_on_the_results": {"notes": ["By Löwdin's projections, In's p orbital along the axis of Vzz holds 0.96 electrons, and the two across it 0.79 each on average. These counts move charge from anions to cations, so they compare only between sites with like neighbours, and to about 0.03 electron. In our tests an imbalance of under 0.2 electron followed the gradient poorly.", "The gradient at Ni1 and Ni2 is less sure than the known error says. In our repeats of gradients over 0.3 × 10²¹ V/m² that passed our other checks, our DFT code's and VASP's sizes differed by over a quarter at 17 of 48 sites of Ni and 12 of 44 of Ir, against 4% of all others.", "At Ca1, Ca2, Ni1 and Ni2, a coarser mesh of k-points may change the gradient by up to a quarter, or by 0.04 × 10²¹ V/m² where it is small."]}, "run_times": {"this_property": ["Our DFT code, r²SCAN single point with electric field gradients (12 atoms, 1,323 k-points): 10 s on 16 vCPUs (AMD EPYC).", "Our DFT code, r²SCAN single point with electric field gradients (12 atoms, 500 k-points): 30 s on 4 vCPUs (Intel Xeon).", "Our DFT code, r²SCAN single point (12 atoms, 500 k-points): 41 s on 4 vCPUs (Intel Xeon).", "Together these used 7.4 vCPU-minutes."]}}